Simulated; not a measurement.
{"material": "amorphous Al₀.₆P₀.₄O₁.₁₆N₀.₅ on GaN", "family": "amorphous insulators on GaN and silicon carbide", "design": {"channel": "GaN", "host": "Al", "guest": "P", "share": 0.4, "nitrogen": 0.3}, "what": "one cell of amorphous Al₀.₆P₀.₄O₁.₁₆N₀.₅", "formula": "Al27N23O51P18", "method": "Quenched from the melt with the learned potential PET-MAD, which also gave the vibrations, and relaxed with its cell in r²SCAN (our DFT code). The gap with vibrations is from one snapshot, so its difference from the gap at rest is noisy. A gap is at Γ. It passes over one filled level for every 20 anions, and up to as many empty ones that are spread over fewer than ten atoms. The optical permittivity is from r²SCAN in VASP.", "check_against_measurements": {"summary": "Barriers for holes were compared with 18 photoemission values from three groups, mostly of simple oxides on GaN. A change of insulator within one group's values was 0.63 eV off, against 1.03 eV for predicting no change, but among the metal oxides alone it was hardly better than predicting no change. Barriers for electrons failed the same check (1.6 eV off, no better than no change), and oxynitrides, the interface's own dipole and the other properties are unchecked.", "properties": {"barrier for holes": {"bar": "missed, with an error in a change of 0.63 eV, where 0.5 was allowed and predicting no change gives 1.03", "least_change_taken_as_resolved": "0.65 eV"}}, "failed": {"barrier for electrons": "an error in a change of 1.63 eV, against a bar of 0.50 and 1.60 for predicting no change"}}, "known_limit": "Against 12 measured cases on GaN and SiC, ten of this method's conduction edges were within about 0.8 eV, as often high as low. MgO's was about 3 eV too low, and that of an oxide of Al and Ti 1.5 eV too high. So a change in the barrier for electrons between insulators was no better than predicting none.", "caveats": ["By our own rule, a cell is partly crystallised if its cations' strongest Bragg peak is over half a perfect crystal's. Glassy ones have 0.15 to 0.4 of it, and some lie between.", "The hybrid's gaps of these glasses can miss those of real films by about 2 eV either way. Silica's is 9.9 eV against a measured 8.9 (Afanas'ev and Stesmans, 2000), and MgO's barriers on GaN are 2.3 eV for holes and 0.1 for electrons, against a measured 1.2 and 2.8 (Supardan and colleagues, 2019)."], "quench_ps": 13.8, "partly_crystallised": false, "density_g_cm3": 2.591, "optical_permittivity_zz": 2.76, "gap_ev": {"r2scan": 4.349, "hse06": 5.293, "dielectric_dependent_pbe0": 7.093, "dielectric_dependent_pbe0_with_vibrations": 6.779}, "cations": {"Al": {"anions_around": 4.259, "median_bond_angstrom": 1.824}, "P": {"anions_around": 3.944, "median_bond_angstrom": 1.585}}, "largest_force_left_ev_angstrom": 0.032, "structure_from_learned_potential": {"lattice_angstrom": [[11.565, 0.0, 0.0], [0.0, 11.565, 0.0], [0.0, 0.0, 11.565]], "sites_fractional": [["N", 0.5892, 0.1943, 0.6466], ["O", 0.2446, 0.1844, 0.3999], ["N", 0.7428, 0.9289, 0.358], ["O", 0.4449, 0.7756, 0.5621], ["N", 0.8238, 0.4154, 0.8299], ["O", 0.9005, 0.3795, 0.2592], ["O", 0.6885, 0.8128, 0.18], ["P", 0.3023, 0.0239, 0.8459], ["O", 0.8241, 0.704, 0.3994], ["O", 0.7692, 0.0532, 0.5561], ["O", 0.11, 0.0185, 0.4139], ["N", 0.6248, 0.1305, 0.4166], ["O", 0.185, 0.6123, 0.0346], ["N", 0.3886, 0.8879, 0.8036], ["Al", 0.9899, 0.3243, 0.5472], ["O", 0.5881, 0.7702, 0.7921], ["P", 0.6403, 0.8492, 0.2965], ["Al", 0.9192, 0.798, 0.648], ["O", 0.0768, 0.1964, 0.5365], ["P", 0.103, 0.4303, 0.7087], ["N", 0.179, 0.9897, 0.8014], ["P", 0.3267, 0.2946, 0.4426], ["P", 0.8939, 0.2687, 0.3312], ["Al", 0.0318, 0.9392, 0.1264], ["P", 0.087, 0.1882, 0.1833], ["O", 0.3505, 0.1304, 0.7786], ["Al", 0.2372, 0.7483, 0.0951], ["O", 0.2244, 0.6302, 0.4569], ["O", 0.7852, 0.0335, 0.8353], ["Al", 0.1027, 0.8719, 0.468], ["Al", 0.7414, 0.1853, 0.139], ["Al", 0.3251, 0.1498, 0.1001], ["O", 0.8679, 0.6527, 0.6604], ["O", 0.3957, 0.2633, 0.0456], ["P", 0.1169, 0.1481, 0.4232], ["P", 0.0585, 0.5816, 0.0424], ["Al", 0.8912, 0.8411, 0.3681], ["O", 0.7839, 0.8499, 0.6924], ["O", 0.8463, 0.8036, 0.0057], ["N", 0.7596, 0.054, 0.0536], ["P", 0.3334, 0.7536, 0.8366], ["N", 0.0387, 0.2144, 0.32], ["Al", 0.7309, 0.2133, 0.5518], ["N", 0.6077, 0.7443, 0.3849], ["O", 0.0399, 0.7835, 0.3527], ["Al", 0.5171, 0.1699, 0.2953], ["O", 0.8206, 0.1779, 0.2692], ["O", 0.2072, 0.2329, 0.1615], ["N", 0.5937, 0.9292, 0.5273], ["P", 0.1389, 0.8737, 0.7399], ["Al", 0.7192, 0.7131, 0.7241], ["O", 0.1041, 0.056, 0.1803], ["Al", 0.5083, 0.0504, 0.6168], ["Al", 0.3268, 0.8781, 0.5508], ["N", 0.5821, 0.9922, 0.7504], ["O", 0.3942, 0.0808, 0.2314], ["N", 0.5541, 0.9217, 0.9602], ["O", 0.3456, 0.2701, 0.5701], ["P", 0.2984, 0.7021, 0.3581], ["O", 0.95, 0.8715, 0.5158], ["O", 0.4644, 0.3292, 0.7745], ["Al", 0.3742, 0.9325, 0.2821], ["Al", 0.9129, 0.386, 0.1048], ["N", 0.9893, 0.3406, 0.7001], ["O", 0.979, 0.9804, 0.9874], ["O", 0.0804, 0.5172, 0.3539], ["O", 0.3865, 0.6532, 0.7846], ["Al", 0.4082, 0.9052, 0.0238], ["Al", 0.3238, 0.2831, 0.7229], ["O", 0.8036, 0.237, 0.6901], ["N", 0.094, 0.4542, 0.5589], ["O", 0.3434, 0.7655, 0.9745], ["O", 0.7, 0.5248, 0.4236], ["O", 0.5936, 0.2168, 0.1665], ["P", 0.1708, 0.4956, 0.4506], ["O", 0.0021, 0.6282, 0.1557], ["Al", 0.7351, 0.4207, 0.9658], ["O", 0.9857, 0.6509, 0.9483], ["P", 0.8823, 0.3009, 0.7784], ["N", 0.6575, 0.695, 0.573], ["O", 0.1068, 0.8261, 0.0579], ["P", 0.7101, 0.6486, 0.444], ["O", 0.9219, 0.2146, 0.8725], ["O", 0.4107, 0.6518, 0.3319], ["O", 0.7751, 0.6367, 0.8495], ["P", 0.5582, 0.2377, 0.773], ["N", 0.2697, 0.4126, 0.411], ["Al", 0.5358, 0.2916, 0.0282], ["O", 0.0486, 0.5383, 0.766], ["N", 0.86, 0.2828, 0.463], ["Al", 0.7357, 0.9891, 0.7014], ["N", 0.3207, 0.0326, 0.9835], ["Al", 0.8806, 0.086, 0.9411], ["O", 0.9951, 0.2354, 0.1044], ["O", 0.7909, 0.3037, 0.0556], ["N", 0.287, 0.8412, 0.3941], ["N", 0.2138, 0.3794, 0.7569], ["O", 0.3393, 0.8592, 0.1547], ["O", 0.4341, 0.274, 0.3701], ["O", 0.9117, 0.9002, 0.2129], ["Al", 0.0678, 0.6515, 0.2877], ["Al", 0.8939, 0.5529, 0.7741], ["P", 0.6815, 0.0119, 0.4537], ["Al", 0.7939, 0.906, 0.1094], ["O", 0.3769, 0.0171, 0.5588], ["Al", 0.6536, 0.0476, 0.9245], ["O", 0.2015, 0.7678, 0.8138], ["N", 0.0082, 0.8429, 0.7723], ["P", 0.5682, 0.7898, 0.52], ["O", 0.0361, 0.4527, 0.0366], ["O", 0.2148, 0.6882, 0.2459], ["O", 0.5294, 0.9197, 0.286], ["P", 0.5352, 0.8864, 0.825], ["Al", 0.9915, 0.829, 0.9341], ["O", 0.8161, 0.5191, 0.0559], ["N", 0.5978, 0.198, 0.8963], ["Al", 0.8287, 0.6534, 0.9897], ["N", 0.1784, 0.8558, 0.6079], ["O", 0.5914, 0.4225, 0.9912]]}, "structure_after_r2scan": {"lattice_angstrom": [[11.863, 0.069, 0.127], [0.069, 11.493, 0.422], [0.127, 0.422, 11.411]], "sites_fractional": [["N", 0.6008, 0.2163, 0.6335], ["O", 0.2425, 0.1905, 0.3946], ["N", 0.7361, 0.9323, 0.3522], ["O", 0.4459, 0.7688, 0.5631], ["N", 0.831, 0.4172, 0.8311], ["O", 0.902, 0.3793, 0.2582], ["O", 0.6913, 0.8067, 0.1866], ["P", 0.2971, 0.0261, 0.8393], ["O", 0.8263, 0.7082, 0.4161], ["O", 0.7566, 0.0596, 0.5472], ["O", 0.1214, 0.0195, 0.4139], ["N", 0.5881, 0.1101, 0.4171], ["O", 0.1824, 0.6157, 0.0415], ["N", 0.3863, 0.8942, 0.8021], ["Al", 0.9946, 0.3183, 0.5524], ["O", 0.5894, 0.7868, 0.7921], ["P", 0.6394, 0.8441, 0.3008], ["Al", 0.9217, 0.8085, 0.6532], ["O", 0.08, 0.1908, 0.538], ["P", 0.104, 0.4236, 0.7096], ["N", 0.179, 0.9899, 0.7966], ["P", 0.3257, 0.2946, 0.4314], ["P", 0.8975, 0.2649, 0.3332], ["Al", 0.0292, 0.9377, 0.1251], ["P", 0.0839, 0.1861, 0.1782], ["O", 0.3443, 0.1322, 0.7656], ["Al", 0.2368, 0.7502, 0.097], ["O", 0.2217, 0.6244, 0.4617], ["O", 0.7707, 0.0309, 0.834], ["Al", 0.1082, 0.8701, 0.4664], ["Al", 0.7404, 0.1812, 0.1455], ["Al", 0.3215, 0.1494, 0.0897], ["O", 0.8751, 0.663, 0.6634], ["O", 0.4004, 0.2626, 0.0405], ["P", 0.1202, 0.1485, 0.4229], ["P", 0.0594, 0.5852, 0.0492], ["Al", 0.8933, 0.8434, 0.3742], ["O", 0.7867, 0.856, 0.6955], ["O", 0.8475, 0.803, 0.0096], ["N", 0.755, 0.0512, 0.0581], ["P", 0.3359, 0.7573, 0.8408], ["N", 0.039, 0.2113, 0.3175], ["Al", 0.7471, 0.2226, 0.5652], ["N", 0.6141, 0.7345, 0.3971], ["O", 0.0418, 0.7847, 0.3565], ["Al", 0.5034, 0.1645, 0.286], ["O", 0.8196, 0.1779, 0.2793], ["O", 0.2023, 0.2265, 0.15], ["N", 0.6037, 0.9133, 0.5367], ["P", 0.1423, 0.8745, 0.7396], ["Al", 0.7197, 0.7198, 0.7326], ["O", 0.0934, 0.0528, 0.1789], ["Al", 0.5093, 0.0702, 0.5822], ["Al", 0.3306, 0.8747, 0.5477], ["N", 0.5698, 0.0092, 0.7326], ["O", 0.3896, 0.0762, 0.2249], ["N", 0.5462, 0.9309, 0.9543], ["O", 0.3529, 0.2629, 0.5596], ["P", 0.2957, 0.7011, 0.361], ["O", 0.9548, 0.8801, 0.5138], ["O", 0.4609, 0.3281, 0.7608], ["Al", 0.3751, 0.9258, 0.2801], ["Al", 0.912, 0.3838, 0.1024], ["N", 0.9974, 0.329, 0.7083], ["O", 0.9724, 0.9781, 0.9852], ["O", 0.082, 0.518, 0.3534], ["O", 0.3921, 0.6596, 0.7914], ["Al", 0.4045, 0.9072, 0.0208], ["Al", 0.3258, 0.2844, 0.7129], ["O", 0.8112, 0.2406, 0.6988], ["N", 0.0931, 0.4482, 0.5594], ["O", 0.3447, 0.7645, 0.9795], ["O", 0.7198, 0.5192, 0.4504], ["O", 0.5931, 0.2098, 0.1619], ["P", 0.1705, 0.4933, 0.4492], ["O", 0.0004, 0.6317, 0.1601], ["Al", 0.738, 0.4249, 0.9664], ["O", 0.989, 0.6565, 0.9492], ["P", 0.886, 0.3011, 0.7854], ["N", 0.6577, 0.6834, 0.5916], ["O", 0.1072, 0.8285, 0.0594], ["P", 0.7178, 0.6445, 0.4635], ["O", 0.9142, 0.2094, 0.8846], ["O", 0.4072, 0.6551, 0.3343], ["O", 0.7782, 0.6374, 0.8561], ["P", 0.5608, 0.245, 0.7607], ["N", 0.2686, 0.4156, 0.4059], ["Al", 0.5367, 0.2929, 0.0187], ["O", 0.0483, 0.5293, 0.7659], ["N", 0.8698, 0.2786, 0.468], ["Al", 0.7223, 0.9899, 0.6991], ["N", 0.3137, 0.0342, 0.9777], ["Al", 0.8673, 0.0753, 0.9369], ["O", 0.9933, 0.2395, 0.1022], ["O", 0.7909, 0.3039, 0.0614], ["N", 0.2827, 0.8375, 0.3947], ["N", 0.217, 0.377, 0.7531], ["O", 0.3369, 0.8585, 0.1549], ["O", 0.4256, 0.2765, 0.3498], ["O", 0.9103, 0.8958, 0.2149], ["Al", 0.0676, 0.6572, 0.2887], ["Al", 0.8995, 0.556, 0.776], ["P", 0.6719, 0.0061, 0.4512], ["Al", 0.7951, 0.9004, 0.1145], ["O", 0.3851, 0.0121, 0.539], ["Al", 0.6486, 0.0526, 0.9322], ["O", 0.2061, 0.7681, 0.8209], ["N", 0.0135, 0.846, 0.7726], ["P", 0.5699, 0.7793, 0.5304], ["O", 0.0372, 0.4569, 0.0446], ["O", 0.2137, 0.6893, 0.2495], ["O", 0.526, 0.9057, 0.2852], ["P", 0.5295, 0.9016, 0.8176], ["Al", 0.9943, 0.8297, 0.9363], ["O", 0.8193, 0.5156, 0.0574], ["N", 0.5984, 0.2041, 0.8883], ["Al", 0.8337, 0.6548, 0.993], ["N", 0.1835, 0.8555, 0.6078], ["O", 0.5969, 0.4245, 0.9838]]}, "run_times": ["r²SCAN and HSE06 on the channel's crystal in our DFT code (4 atoms): 11 s on 16 vCPUs (Intel Xeon).", "melt, quench and vibrations of the glass with PET-MAD, 6 runs (119 atoms): 1,850 to 2,402 s each on 4 vCPUs (AMD EPYC).", "r²SCAN relaxation of the glass in our DFT code, with no result: 1,349 s on 16 vCPUs (Intel Xeon).", "r²SCAN relaxation of the glass in our DFT code, 5 runs (119 atoms): 199 to 255 s each on 16 vCPUs (AMD EPYC, Intel Xeon).", "levels of the glass in our DFT code, once with HSE06 and twice with dielectric-dependent PBE0, 5 runs (119 atoms): 127 to 495 s each on 16 vCPUs (AMD EPYC, Intel Xeon).", "melt and quench of the insulator on the channel with PET-MAD, 10 runs (303 atoms): 681 to 2,543 s each on 16 vCPUs (AMD EPYC, Intel Xeon).", "r²SCAN relaxation of the stack in our DFT code, 10 runs (393 atoms): 301 to 726 s each on 16 vCPUs (AMD EPYC, Intel Xeon)."]}